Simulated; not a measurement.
{"formula": "NdCu4Au", "space_group": "F-43m", "property": "Mössbauer parameters", "of": {"nucleus": "197Au"}, "method": {"name": "r²SCAN", "program": "our DFT code", "known_error": "In our tests on ten salts, and no alloy, its splittings missed the measured ones by 0.4 mm/s on average, and by as much where they were small."}, "notes": ["The parameters are for atoms at rest. They are calculated with harder PAW data than usual. Velocities are for the γ ray of 77.3 keV.", "The line was fitted to shifts from −1.47 to +2.45 mm/s, so one outside that range may be further off.", "The values leave out spin–orbit coupling.", "The remaining notes are on the crystal's structure and ground state.", "Nd is calculated as trivalent, with its 4f electrons held in the core, so their moment and levels are left out. Its PAW file is pslibrary's, regenerated with an added f projector that was set by agreement with VASP.", "The ground state's values with spin–orbit coupling are our DFT code's without it, plus the changes that VASP finds in r²SCAN, since our DFT code can't add it with our PAW files that hold 4f electrons in the core."], "values": {"sites": {"Au": {"isomer_shift_mm_per_s": null, "quadrupole_splitting_mm_per_s": 0}}}, "structure": {"cell": {"a": 7.168}, "sites": [["Nd", "4a", 0, 0, 0], ["Cu", "16e", 0.6234, 0.6234, 0.6234], ["Au", "4c", 0.25, 0.25, 0.25]], "relaxed_in": "r²SCAN", "starting_structure": "a calculated one from the Open Quantum Materials Database"}, "ground_state": {"method": "r²SCAN", "program": "our DFT code", "energy_above_hull_meV_per_atom": 3, "magnetic_order_without_4f_moments": "none"}, "notes_on_the_results": {"notes": ["At Au the isomer shift comes out as +2.77 mm/s.", "By Löwdin's projections, Au's d orbitals hold 9.66 electrons. These counts move charge from anions to cations, so they compare only between sites with like neighbours, and to about 0.03 electron.", "The isomer shift is against a source in Pt, from the density at the nucleus by a straight line that is fitted to the measured shifts of 12 sites. It misses those by nearly a fifth of their range, so the shift isn't given as a value. Any hyperfine field from the 4f moments of Nd is left out."]}, "run_times": {"this_property": ["Our DFT code, r²SCAN single point with electric field gradients, 2 runs (6 atoms, 800 eV cutoff): 31 s (2,000 k-points) and 60 s (16×16×16 k-mesh) on 4 vCPUs (AMD EPYC).", "Our DFT code, r²SCAN single point (6 atoms, 1,024 k-points): 18 s on 4 vCPUs (AMD EPYC).", "Together these used 7.3 vCPU-minutes."]}}